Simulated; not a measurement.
{"film": "amorphous Ga–Zn oxide (Ga:Zn = 1:2)", "defect": "one added O", "series": "Added O atoms in amorphous Ga–Zn oxide (Ga:Zn = 1:2), from site to site", "method": "Plane-wave PAW DFT in our DFT code, at the one k-point (¼, ¼, ¼) and at the film's own fixed lattice. r²SCAN found the structures, with the middle of a smooth cutoff at 330 eV in the searches and then at 540 eV. HSE06, DD-PBE0 and HISS are single points at those structures, at 510 eV. DD-PBE0 has 1/ε∞ = 0.302 of exact exchange, by the film's calculated ε∞, and HISS is a double range-separated hybrid. An even number of electrons was relaxed without spin, and then tested for a lower magnetic state in r²SCAN, but in the hybrids only at a peroxide's saddles with a narrow gap. \"HSE06, relaxed\" is no single point, but has each structure converged again in HSE06. At each charge DFT relaxed starting structures about the site. Where a first round of those gave a form of the wanted sort, with an even number of electrons, a learned potential proposed more. The lowest form of that sort was taken, which needn't be the lowest in the cell. Where hops were searched, it then settled, step by step, into any lower minimum that it reaches with its charge kept, either over less than 0.2 eV or, if that minimum is no hop away, by a way no higher than its lowest hop. The film wasn't annealed about it. At −2 the added O is an oxide ion like the rest, and is taken to be the one that is left over when all O are matched to the perfect film's sites by the least movement. At 0 two O are bonded, as a peroxide. The first starts lay within about 3.5 Å of the chosen O, and were followed wherever they relaxed to. The charge −1, which has one hole within 4.2 Å of the added O, was searched from their forms. A single hole counts as trapped if two atoms have at least 0.45 of its spin in r²SCAN, by Hirshfeld's moments. r²SCAN tends to spread a hole, and to distort the film too little about it. It may find none where a hybrid would, and the hybrids' single points may bind one too weakly. That, or a missed form, would make the correlation energy U too low. So a hole was also relaxed in HSE06 directly, with the metals pushed back from one O near the defect, and the spin set there. It began from r²SCAN's lowest minimum, or from the form with no hole, and r²SCAN's starts may include its result. In \"HSE06, relaxed\", levels and comparisons between sites take the lower of the two forms, unless that hole went over 4.2 Å away. Where it's over 0.1 eV the lower, those comparisons leave out the other methods' values that involve this charge, as a film's means always do. They leave out those values in every method where HSE06's hole didn't stay at the defect, and r²SCAN's lies over 0.2 eV above one that spread or went elsewhere. A hop moves the defect by over 1.5 Å, or changes which anions are bonded to each other. It keeps its charge all the way, and in r²SCAN has a barrier back of at least 0.15 eV. Ways on which the charge leaves for a band weren't aimed at, and don't count. An oxide ion often moves by pushing on the next, so any O within 3 Å of it may make that move. But where the spare's own place moves no more than 1.5 Å, it's called a rearrangement, and isn't ranked among the ion's hops. A peroxide's paths were searched without spin, so a lower one on which its two holes part would be missed. A hop's barrier is r²SCAN's highest saddle over the start, with no zero-point energy or correction for images. Where it has several, those within 0.1 eV of that one were tested too, and some lower ones, as where its prefactor is large. So was every saddle at which a peroxide's bond is over 1.6 Å long, or shared with a third O, as the hybrids raise those. Its rate adds the waiting time over any of them that lengthens the wait by a quarter or more in some method. An untested one may still be the slowest. A rate is along that one way, and counts no time in any minimum but the start. A hop's end may fall further. A single hop may be undone, so these aren't the activation energies of diffusion. Climbing-image nudged elastic bands (NEBs) ran towards the likeliest neighbouring minima. A saddle was sought at each hump, and any that converged was relaxed down both sides, until saddles, or NEBs with no hump, joined the two ends, or a few rounds had run. The lowest hops found are given, with each sort of end in turn. Rates are from harmonic transition-state theory with quantum modes and no thermal expansion, times Skodje and Truhlar's tunnelling factor for a parabolic barrier. A prefactor is one saddle's rate divided by exp(−barrier/kT), so it includes the zero-point energy, which the barrier leaves out. Every method's rate has r²SCAN's prefactor, in which any other mode within 15 cm⁻¹ of zero counts as 15. The modes are the whole cell's, at the lower cutoff. Structures and charges are r²SCAN's. A way that was still unjoined after a few rounds of NEBs was dropped, unless those put it under every joined hop, in which case more were run. In, Ga and Zn count as bonded to O, F or N within 2.65, 2.35 and 2.5 Å, and to Cl within 0.35 more. Two anions are bonded within 2.1 Å, or 2.3 with Cl. A metal's count of O leaves out an added O₂. Its bond to O is broken or made if it passes that length by 0.15 Å on both sides.", "film's_making": "The film is modelled by 7 cubic, periodic and stoichiometric cells of 156 atoms, with no surface and no hydrogen of their own. A learned potential cooled each from a melt, at 30 K/ps from 1,900 to 700 K, at no pressure. Most compositions were cooled more slowly, but those like this one then tend to crystallise. 1 more of this film's cells was dropped for beginning to crystallise. r²SCAN relaxed the cells to zero pressure, though a cube keeps a shear stress of about 1 GPa, and aged them: it put a vacancy (neutral, and +2) or a proton at each O, or a hydride beside each metal atom, relaxed, undid that and relaxed again, and kept any form that was over 0.04 eV lower with no O–O or metal–metal bond. A wider search can still find lower ones. A sputtered or ALD film isn't made so, and its structure may differ.", "known_errors": "At 14 sites of seven such defects in two compositions, r²SCAN's search was repeated with about twice the starts and paths. Two, of F and Cl in an O's place, found lower starts and hadn't ended. Of the others' 14 lowest barriers, eight stayed within 0.05 eV, and six fell, by 3 to 23%, so a lower hop is often missed. Converged again in cells four times as large, in r²SCAN at the lower cutoff, 13 barriers moved by 0.06 eV (root mean square; 4% of their mean), and one of them by about 20%. Another, which moves 26 atoms, didn't converge there. At the same structures, 94 r²SCAN barriers, none of them O₂'s, differed in VASP by 0.05 eV (root mean square; 4% of their mean), and the oxide ion's by 9%. Against the RPA at the same structures, 131 barriers of F, Cl, N₂ and the oxide ion differed by 8% in r²SCAN, 4% in HSE06, 5% in DD-PBE0 and 14% in HISS (root mean squares, over their mean of 1.3 eV). But 31 of a peroxide were on average 5% under the RPA's in r²SCAN, and 28% over it in HSE06, 33% in DD-PBE0 and 55% in HISS. These defects' prefactors weren't tested, and nor was the harmonic approximation.", "lab_check": "We know of no measured barrier or rate that is surely this defect's, so these values are unchecked.", "cell": {"atoms": "Ga24 Zn48 O84", "side_Å": 12.67, "film's_density_g/cm³": 5.14}, "site": "cell 5, site 113, an O that was chosen at random, apart from its cell's others, though its defect then led to a lower form of the cell", "charges": [{"charge": "−2", "start": {"it_is": "an oxide ion", "its_anions": [{"atom": "O", "its_metals_(and_how_many_O_each_has)": "Ga at 1.81 Å (4 O), Zn at 1.96 Å (4 O), Zn at 2.06 Å (4 O), Zn at 2.34 Å (5 O)", "Bader_charge_e": -1.31}]}, "search": "22 relaxations at neighbouring places, 27 NEBs and 25 saddles, some of which may be the same", "hops": [{"hop": "the spare oxide ion moves on", "the_spare's_place_moves,_whichever_O_takes_it,_by_Å": 2.45, "saddles_on_the_way": 3, "film's_change": {"furthest_move": "O by 2.45 Å", "move_over_0.5_Å": "13 O, 11 Zn and 4 Ga", "bonds_broken": "2 Ga–O and 9 Zn–O", "bonds_made": "3 Ga–O and 10 Zn–O"}, "saddle": {"its_unstable_mode_moves_most": "Zn", "moving_O's_metals": "Ga at 1.84 Å (4 O), Ga at 1.91 Å (5 O), Ga at 2.11 Å (5 O)", "atoms_within_3.5_Å_of_the_moving_O_xyz": "O 0.00 0.00 0.00; Ga -1.55 0.99 -0.15; Ga 1.36 0.51 -1.25; Ga 1.36 -0.90 1.34; O 2.11 -1.20 -0.46; O 0.03 -0.70 2.65; Zn -1.29 -2.47 -0.27; O 1.05 2.38 -1.06; Zn -0.57 1.11 2.68; O 0.61 0.10 -2.90; O -1.66 2.03 1.44; O -3.03 -0.08 0.09; O -1.84 1.93 -1.68; O 2.76 0.32 1.62; O -1.70 -1.87 -2.00; Ga -0.34 -1.48 -3.09; O 0.32 -3.46 -0.20; Ga 1.66 -2.82 -1.22", "imaginary_wavenumber_cm⁻¹": 48}, "end": {"it_is": "an oxide ion", "its_anions": [{"atom": "O", "its_metals_(and_how_many_O_each_has)": "Ga at 1.87 Å (5 O), Zn at 1.87 Å (4 O), Zn at 2.02 Å (5 O)", "Bader_charge_e": -1.32}]}, "end_over_the_start_eV": {"r²SCAN": 0.72, "HSE06": 0.79, "DD-PBE0": 0.85, "HISS": 1.05, "HSE06, relaxed": 0.78}, "barrier_eV": {"r²SCAN": 1.27, "HSE06": 1.36, "DD-PBE0": 1.4, "HISS": 1.61, "HSE06, relaxed": 1.36}, "barrier's_range_across_methods": {"eV": 0.35, "percent_of_their_mean": 25}, "zero-point_change_eV": -0.07, "other_saddles_that_slow_it": [{"over_r²SCAN's_highest_eV": {"r²SCAN": -0.08, "HSE06": -0.07, "DD-PBE0": -0.05, "HISS": -0.03}, "imaginary_wavenumber_cm⁻¹": 50, "zero-point_change_eV": -0.09, "prefactor_THz": {"100 °C": 410.0, "250 °C": 290.0, "400 °C": 250.0}}], "rates": {"100 °C": {"prefactor_THz": 260.0, "log10_of_the_rate_per_second": {"r²SCAN": -2.7, "HSE06": -4.0, "DD-PBE0": -4.6, "HISS": -7.4, "HSE06, relaxed": -4.0}, "range_in_decades": 4.7}, "250 °C": {"prefactor_THz": 200.0, "log10_of_the_rate_per_second": {"r²SCAN": 2.1, "HSE06": 1.1, "DD-PBE0": 0.7, "HISS": -1.4, "HSE06, relaxed": 1.2}, "range_in_decades": 3.4}, "400 °C": {"prefactor_THz": 180.0, "log10_of_the_rate_per_second": {"r²SCAN": 4.7, "HSE06": 4.0, "DD-PBE0": 3.7, "HISS": 2.0, "HSE06, relaxed": 4.0}, "range_in_decades": 2.7}}, "notes": ["Its rates count the other saddle given too, while the barrier and the prefactor beside them are those of r²SCAN's highest alone. A height over it is from single points at both saddles, as the search left them, with spin tested only at a narrow gap. Relaxed HSE06 takes HSE06's.", "Much of the cell rearranges on the way, so its barrier and prefactor may depend strongly on the cell's size."]}, {"hop": "the spare oxide ion moves on", "the_spare's_place_moves,_whichever_O_takes_it,_by_Å": 4.17, "saddles_on_the_way": 3, "film's_change": {"furthest_move": "O by 1.93 Å", "move_over_0.5_Å": "8 O, 5 Zn and 4 Ga", "bonds_broken": "1 Ga–O and 8 Zn–O", "bonds_made": "2 Ga–O and 8 Zn–O"}, "saddle": {"its_unstable_mode_moves_most": "O", "moving_O's_metals": "Zn at 1.90 Å (4 O), Zn at 1.92 Å (4 O), Ga at 2.02 Å (5 O)", "atoms_within_3.5_Å_of_the_moving_O_xyz": "O 0.00 0.00 0.00; Zn 0.37 -1.50 1.10; Zn 1.77 0.61 -0.45; Ga -1.06 1.15 -1.28; O -1.50 -0.53 -2.04; O 0.58 1.91 -1.69; Zn 0.43 -1.26 -2.30; O 2.25 -0.84 -1.67; Ga -2.60 -1.24 -0.78; O -0.96 -1.38 2.54; O 2.24 -1.31 1.66; O -2.43 1.89 -0.30; O -1.98 -2.73 0.14", "imaginary_wavenumber_cm⁻¹": 80}, "end": {"it_is": "an oxide ion", "its_anions": [{"atom": "O", "its_metals_(and_how_many_O_each_has)": "Ga at 1.82 Å (4 O), Ga at 1.90 Å (5 O), Zn at 2.03 Å (4 O), Zn at 2.50 Å (5 O)", "Bader_charge_e": -1.3}]}, "end_over_the_start_eV": {"r²SCAN": 1.56, "HSE06": 1.65, "DD-PBE0": 1.7, "HISS": 1.89, "HSE06, relaxed": 1.65}, "barrier_eV": {"r²SCAN": 1.73, "HSE06": 1.8, "DD-PBE0": 1.86, "HISS": 2.06, "HSE06, relaxed": 1.8}, "barrier's_range_across_methods": {"eV": 0.33, "percent_of_their_mean": 18}, "zero-point_change_eV": -0.06, "rates": {"100 °C": {"prefactor_THz": 160.0, "log10_of_the_rate_per_second": {"r²SCAN": -9.2, "HSE06": -10.1, "DD-PBE0": -10.9, "HISS": -13.7, "HSE06, relaxed": -10.2}, "range_in_decades": 4.5}, "250 °C": {"prefactor_THz": 130.0, "log10_of_the_rate_per_second": {"r²SCAN": -2.5, "HSE06": -3.2, "DD-PBE0": -3.8, "HISS": -5.8, "HSE06, relaxed": -3.3}, "range_in_decades": 3.2}, "400 °C": {"prefactor_THz": 120.0, "log10_of_the_rate_per_second": {"r²SCAN": 1.1, "HSE06": 0.6, "DD-PBE0": 0.1, "HISS": -1.4, "HSE06, relaxed": 0.6}, "range_in_decades": 2.5}}, "notes": ["Much of the cell rearranges on the way, so its barrier and prefactor may depend strongly on the cell's size."]}], "barriers_of_the_other_hops_that_were_found,_in_r²SCAN_at_the_lower_cutoff_eV": [1.8, 2.03]}, {"charge": "0", "start": {"it_is": "a peroxide ion", "bonds": ["O–O at 1.487 Å"], "its_anions": [{"atom": "O", "its_metals_(and_how_many_O_each_has)": "Ga at 1.92 Å (4 O), Zn at 2.00 Å (4 O)", "Bader_charge_e": -0.73}, {"atom": "O", "its_metals_(and_how_many_O_each_has)": "Zn at 1.97 Å (4 O), Zn at 1.97 Å (4 O)", "Bader_charge_e": -0.69}]}, "search": "36 relaxations at neighbouring places, 24 NEBs and 25 saddles, some of which may be the same", "hops": [{"hop": "the O–O bond passes to another pair of O", "saddles_on_the_way": 3, "film's_change": {"furthest_move": "O by 2.50 Å", "move_over_0.5_Å": "4 O and 4 Zn", "bonds_broken": "2 Ga–O and 5 Zn–O", "bonds_made": "1 Ga–O and 4 Zn–O"}, "saddle": {"its_unstable_mode_moves_most": "O", "bonds": ["O–O at 1.966 Å", "O–O at 2.016 Å"], "its_anions": [{"atom": "O", "its_metals_(and_how_many_O_each_has)": "Ga at 1.91 Å (4 O), Zn at 2.03 Å (4 O), Zn at 2.07 Å (4 O), Zn at 2.50 Å (5 O)", "Bader_charge_e": -1.04}, {"atom": "O", "its_metals_(and_how_many_O_each_has)": "Ga at 1.88 Å (4 O), Zn at 1.96 Å (4 O), Zn at 2.16 Å (5 O)", "Bader_charge_e": -1.06}, {"atom": "O", "its_metals_(and_how_many_O_each_has)": "Zn at 1.96 Å (5 O), Zn at 2.14 Å (5 O), Zn at 2.16 Å (4 O)", "Bader_charge_e": -0.68}], "moving_O's_metals": "Zn at 1.96 Å (5 O), Zn at 2.14 Å (5 O), Zn at 2.16 Å (4 O)", "atoms_within_3.5_Å_of_the_moving_O_xyz": "O 0.00 0.00 0.00; Zn -0.75 -1.77 -0.37; O -1.86 0.26 0.57; O 1.96 -0.28 -0.38; Zn 1.39 0.65 1.49; Zn -1.36 1.26 -1.11; O 0.10 2.00 1.99; Ga -1.44 1.08 2.25; Zn 1.68 -1.25 -2.06; O -0.23 -2.94 1.20; O -1.63 0.32 -2.72; O 0.38 -2.68 -1.70; O -0.91 3.06 -1.09; O 1.85 -0.77 2.79; Zn -0.03 3.41 0.64; O -2.59 -2.27 -0.63", "imaginary_wavenumber_cm⁻¹": 283}, "end": {"it_is": "a peroxide ion", "bonds": ["O–O at 1.500 Å"], "its_anions": [{"atom": "O", "its_metals_(and_how_many_O_each_has)": "Ga at 1.90 Å (4 O), Zn at 2.00 Å (4 O)", "Bader_charge_e": -0.74}, {"atom": "O", "its_metals_(and_how_many_O_each_has)": "Zn at 2.01 Å (4 O), Zn at 2.14 Å (5 O)", "Bader_charge_e": -0.69}]}, "end_over_the_start_eV": {"r²SCAN": -0.05, "HSE06": 0.04, "DD-PBE0": 0.04, "HISS": 0.03, "HSE06, relaxed": 0.03}, "barrier_eV": {"r²SCAN": 0.94, "HSE06": 1.43, "DD-PBE0": 1.55, "HISS": 1.75, "HSE06, relaxed": 1.41}, "barrier's_range_across_methods": {"eV": 0.8, "percent_of_their_mean": 57}, "zero-point_change_eV": -0.03, "rates": {"100 °C": {"prefactor_THz": 30.0, "log10_of_the_rate_per_second": {"r²SCAN": 0.7, "HSE06": -5.8, "DD-PBE0": -7.5, "HISS": -10.1, "HSE06, relaxed": -5.6}, "range_in_decades": 10.9}, "250 °C": {"prefactor_THz": 25.0, "log10_of_the_rate_per_second": {"r²SCAN": 4.3, "HSE06": -0.4, "DD-PBE0": -1.6, "HISS": -3.4, "HSE06, relaxed": -0.2}, "range_in_decades": 7.7}, "400 °C": {"prefactor_THz": 23.0, "log10_of_the_rate_per_second": {"r²SCAN": 6.3, "HSE06": 2.7, "DD-PBE0": 1.7, "HISS": 0.3, "HSE06, relaxed": 2.8}, "range_in_decades": 6.0}}}], "barriers_of_the_other_hops_that_were_found,_in_r²SCAN_at_the_lower_cutoff_eV": [1.1, 1.1, 1.6], "notes": ["r²SCAN's search found a way at about 0.85 eV on which its charge or spin doesn't stay in place, and which isn't counted.", "r²SCAN's search also met a minimum 0.22 eV under the start, with the defect 2.8 Å away and 7 of the atoms moved by over 0.5 Å.", "In r²SCAN, HSE06, DD-PBE0, HISS and relaxed HSE06, another charge's lowest form lies under the top of every hop that was found, so it may sooner change its charge in a film that has free electrons. Doing so in place may take more."]}], "note_on_the_runs": "A run of rough relaxations has up to four, with the time of all and the steps of the longest.", "run_times": ["rough r²SCAN relaxations of a search, in our DFT code, 75 runs (157 atoms): 242 to 1,525 s each on 4 vCPUs (AMD EPYC, AMD EPYC 9755, Intel Xeon).", "rough r²SCAN bands, with their saddles and descents, in our DFT code, 171 runs (157 atoms): 182 to 6,588 s each on 4 vCPUs (AMD EPYC, AMD EPYC 9755, Intel Xeon).", "r²SCAN saddle search and single point, in our DFT code, 3 runs (157 atoms): 256 to 547 s each on 8 vCPUs (AMD EPYC 9755).", "single points in HSE06, DD-PBE0, HISS, with the search for lower states, in our DFT code, 6 runs (157 atoms): 35 to 252 s each on one H100.", "HSE06 saddle search and single point, in our DFT code, 3 runs (157 atoms): 22 to 35 s each on one H100.", "r²SCAN relaxation and single point, in our DFT code, 3 runs (157 atoms): 129 to 282 s each on 8 vCPUs (AMD EPYC, AMD EPYC 9755).", "HSE06 relaxation and single point, in our DFT code, 3 runs (157 atoms): 22 to 27 s each on one H100.", "the whole cell's rough r²SCAN force constants, by finite differences, in our DFT code, 6 runs (157 atoms): 136 to 166 s each on one H100.", "single points in r²SCAN, HSE06, DD-PBE0, HISS, with the search for lower states, in our DFT code, 2 runs (157 atoms): 37 to 40 s each on one H100."]}